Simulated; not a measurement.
{"formula": "Sc2O3", "space_group": "Ia-3", "property": "a dopant's or impurity's charge states, levels and formation energy", "of": {"defect": "La on Sc's site", "site": ["Sc", "8a", 0, 0, 0]}, "series": ["Guests on Sc's site in Sc2O3 (Ia-3)", "La on Sc's site in different crystals"], "results": {"r²SCAN": {"method": {"name": "r²SCAN supercell at one k-point, searched from several starting structures in PBEsol, corrected for its size, and set against HSE06's band edges, with the energies of the states that are stable or nearly so from a larger supercell of 160 atoms", "program": "VASP 6.6.1 for the supercells and the alignment of the band edges, and our DFT code for the host's permittivities, gap in HSE06 and competing phases, with our own scripts for the search, the relaxations and the size correction", "known_error": "As it's run here, against 16 measured levels of s and p elements on a site (12 in Si or Ge), this method was 0.09 eV off on average, or 7% of the gap (34% at worst), where guessing mid-gap is 31% off. That passed our mark. It gave no value for 2 more. The tests of the method as it's run here weren't blind: the calculation, and our rules for which values count, were refined after results on those cases had been seen, though nothing was fitted to them. Localised holes have come out as much as 0.8 eV too deep, which for Zn in Ga₂O₃ was 108% of the measured depth. Formation energies were checked only for 8 interstitial 3d metals in Si, and were 0.43 eV (16%) from measured ones on average, and mostly too low.", "formation_energies": "They are VASP's, all raised by 0.06 eV, which is our DFT code's difference from it on single points at a charge of 0, each with its own elements. That is because VASP's PAW files here are lighter."}, "values": {"host_band_gap_in_HSE06_eV": 5.69, "stable_charges": [2, 1, 0], "transition_levels": [{"charges": "+2/+1", "above_valence_band_eV": null, "below_conduction_band_eV": null}, {"charges": "+1/0", "rests_on": "the carrier's orbital in the distorted cell without it, which avoids self-interaction", "above_valence_band_eV": 0.68, "below_conduction_band_eV": 5.01, "kind": "hole localised at the defect"}], "formation_energy_with_fermi_level_at_valence_band_top_eV": {"+2": 0.66, "+1": 0.94, "0": 1.61}, "formation_energy_with_fermi_level_in_mid_gap_eV": 1.61, "growth_for_these_energies": {"favours_the_defect": "most", "chemical_potentials_from_elements_at_0_K_eV": {"La": -7.85, "Sc": -8.01}, "in_equilibrium_with": ["solid LaScO₃ from the Materials Project"]}, "unpaired_electrons": {"+2": 0, "+1": 1, "0": 0}, "capture_of_a_carrier": {"charge_before": 1, "captures": "electron", "zero_phonon_line_eV": 5.02, "relaxation_energy_eV": 1.21, "mean_phonon_energy_meV": 62, "huang_rhys_factor": 19.6, "classical_barrier_to_nonradiative_capture_eV": 2.98, "emission_peak_if_radiative_eV": 3.8, "emission_width_at_300_K_eV": 0.71}, "further_charges_may_be_stable": true}, "bader_charges": {"method": "Bader's partition of r²SCAN's density in our DFT code, on VASP's structures and spins, in units of e. They are usually much smaller than formal charges.", "by_the_cell's_charge": {"+2": {"guest": 2.11, "atom_that_it_replaces": 2.1, "nearest_neighbours": [{"element": "O", "count": 6, "mean_charge": -1.27, "in_the_perfect_crystal": -1.4}]}, "0": {"guest": 2.09, "atom_that_it_replaces": 2.1, "nearest_neighbours": [{"element": "O", "count": 6, "mean_charge": -1.38, "in_the_perfect_crystal": -1.4}]}}}, "second_code": {"method": "Our DFT code repeated the stable states in r²SCAN as single points on VASP's structures and spins, with its own PAW files and its own energies of the elements. It then searched each for a lower electronic state, with the spin free and the atoms held. The structures, the band edges, any change in a larger supercell and any hydrogen-like estimate are taken from the first calculation, so those aren't checked. For a localised carrier only the closed shell at its structure was repeated, since its energy is taken from that.", "levels_above_valence_band": {"(+1/0)": {"VASP_eV": 0.68, "dft_eV": 0.69, "difference_as_percent_of_the_gap": 0.2}}, "formation_energy_from_the_elements_in_mid_gap": {"VASP_eV": 1.72, "dft_eV": 1.78, "difference_as_percent": 3.6}, "search_by_charge": {"+2": "It found no state more than 0.05 eV lower.", "0": "It found no state more than 0.05 eV lower."}}}, "HSE06": {"method": {"name": "HSE06 supercell at one k-point, with the atoms relaxed from where r²SCAN left them after a search in PBEsol, and also from where the other hybrid did, and corrected for its size, with r²SCAN's changes of energy in a larger supercell of 160 atoms", "program": "Our DFT code, after the semilocal runs in VASP 6.6.1, with our own scripts for the search, the relaxations and the size correction", "known_error": "As it's run here, against 18 measured levels of s and p elements on a site (13 in Si or Ge), this method was 0.08 eV off on average, or 9% of the gap (36% at worst), and mostly too high, where guessing mid-gap is 32% off. That passed our mark. The tests of the method as it's run here weren't blind: the calculation, and our rules for which values count, were refined after results on those cases had been seen, though nothing was fitted to them. It usually binds a localised hole less deeply than the study in r²SCAN does."}, "values": {"host_band_gap_eV": 5.71, "stable_charges": [2, 0], "transition_levels": [{"charges": "+2/0", "above_valence_band_eV": 0.68, "below_conduction_band_eV": 5.04}], "further_charges_may_be_stable": true}}, "DD-RSH-CAM": {"method": {"name": "DD-RSH-CAM supercell at one k-point, with the atoms relaxed from where r²SCAN left them after a search in PBEsol, and also from where the other hybrid did, and corrected for its size, with r²SCAN's changes of energy in a larger supercell of 160 atoms", "program": "Our DFT code, after the semilocal runs in VASP 6.6.1, with our own scripts for the search, the relaxations and the size correction", "known_error": "As it's run here, against 16 measured levels of s and p elements on a site (13 in Si or Ge), this method was 0.10 eV off on average, or 10% of the gap (42% at worst), and mostly too high, where guessing mid-gap is 31% off. That passed our mark. It gave no value for 2 more. The tests of the method as it's run here weren't blind: the calculation, and our rules for which values count, were refined after results on those cases had been seen, though nothing was fitted to them. Localised holes have come out over 1 eV too deep, which for Li in MgO is over 150% of the measured depth."}, "values": {"host_band_gap_eV": 7.28, "stable_charges": [2, 0], "transition_levels": [{"charges": "+2/0", "above_valence_band_eV": 1.54, "below_conduction_band_eV": 5.74}], "further_charges_may_be_stable": true}}}, "formation_energy_from_the_elements_in_mid_gap": {"about": "The guest comes from its element at 0 K, and any atom that it replaces returns to its own, so no compound limits their chemical potentials. The Fermi level is in the middle of HSE06's gap, and each method has its own lowest charge there. The elements have r²SCAN's structures and magnetic orders in each method, but for weak moments and moves worth under 0.05 eV, and any change that r²SCAN found in a larger supercell is added in each. Unless it's noted otherwise, the r²SCAN and rev-vdW-DF2 values are VASP's, shifted by our DFT code's difference from it on single points in r²SCAN. The HSE06 value comes from the same code and supercells as its levels, with no dispersion forces. The rev-vdW-DF2 value comes from single points in VASP on r²SCAN's structures and spins, at each charge within 0.5 eV of the lowest in r²SCAN. HSE06's and rev-vdW-DF2's formation energies haven't been checked against measurements. HSE06's value rests on elemental La and Sc, and a hybrid is poorly suited to a metal with partly filled d bands.", "r²SCAN": {"program": "VASP, shifted towards our DFT code", "charge": 0, "energy_eV": 1.78}, "HSE06": {"program": "our DFT code", "charge": 0, "energy_eV": 1.85, "by_charge_with_fermi_level_at_valence_band_top_eV": {"+2": 0.49, "0": 1.85}}, "rev-vdW-DF2": {"program": "VASP, shifted towards our DFT code", "charge": 0, "energy_eV": 1.67}, "agreement": {"on_the_sign": "they agree", "spread_eV": 0.18, "spread_as_percent_of_the_mean_size": 10}}, "explaining_quantities": {"about": "These are for the first supercell, and the charges that came out stable, except those whose energy is only an estimate. Each functional relaxes from the last one's structure, and stops once it's predicted to gain under 8 meV more (16 in r²SCAN, after its first step), so distances may be a few hundredths of an Å off its own minimum, or still the last one's. One k-point can split bonds that should be equal, by as much as 6% for a soft centre in a narrow gap, and so a splitting of that size doesn't show a real distortion. A guest's move off its site may be false too. Orbitals are Kohn–Sham ones at the supercell's one k-point, which misses the band edges, and count from that functional's own valence-band top with no correction for the cell's charge, so they aren't transition levels. The nearest atoms needn't all be bonded.", "host_band_edges_on_r²SCAN's_structure_with_the_mean_potentials_aligned": {"r²SCAN": {"valence_band_top_eV": 0.0, "conduction_band_bottom_eV": 4.45}, "HSE06": {"valence_band_top_eV": -0.68, "conduction_band_bottom_eV": 5.02}}, "host_static_permittivity_in_r²SCAN_principal_values": [15.6, 15.6, 15.6], "r²SCAN": {"moments_and_shares": "within VASP's atomic spheres", "nearest_atoms_of_the_replaced_atom_Å": {"O": [2.12, 2.12, 2.12, 2.12, 2.12, 2.12]}, "by_charge": {"+2": {"nearest_atoms_Å": {"O": [2.3, 2.31, 2.33, 2.36, 2.36, 2.54]}, "guest_off_its_site_Å": 0.08, "largest_move_of_a_host_atom_Å": 0.8, "the_cell's_moment_μB": 0, "highest_filled_orbital": {"eV": -0.05, "percent_on_the_guest": 1}, "lowest_empty_orbital": {"eV": 3.36, "percent_on_the_guest": 4}}, "+1": {"nearest_atoms_Å": {"O": [2.32, 2.33, 2.34, 2.35, 2.35, 2.43]}, "guest_off_its_site_Å": 0.09, "largest_move_of_a_host_atom_Å": 0.45, "percent_of_the_trapped_carrier_on_the_guest": 2}, "0": {"no_atom_moved_in_this_functional": true, "nearest_atoms_Å": {"O": [2.33, 2.33, 2.33, 2.33, 2.34, 2.34]}, "guest_off_its_site_Å": 0.01, "largest_move_of_a_host_atom_Å": 0.25, "the_cell's_moment_μB": 0, "highest_filled_orbital": {"eV": -0.01, "percent_on_the_guest": 1}, "lowest_empty_orbital": {"eV": 4.65, "percent_on_the_guest": 2}}}}, "HSE06": {"moments_and_shares": "Hirshfeld's and Voronoi's, in our DFT code", "nearest_atoms_of_the_replaced_atom_Å": {"O": [2.12, 2.12, 2.12, 2.12, 2.12, 2.12]}, "by_charge": {"+2": {"nearest_atoms_Å": {"O": [2.32, 2.33, 2.34, 2.36, 2.54]}, "guest_off_its_site_Å": 0.07, "largest_move_of_a_host_atom_Å": 0.81, "the_cell's_moment_μB": 0, "highest_filled_orbital": {"eV": -0.06, "percent_on_the_guest": 1}, "lowest_empty_orbital": {"eV": 5.04, "percent_on_the_guest": 5}}, "0": {"nearest_atoms_Å": {"O": [2.34, 2.34, 2.34, 2.34, 2.34, 2.35]}, "guest_off_its_site_Å": 0.01, "largest_move_of_a_host_atom_Å": 0.25, "the_cell's_moment_μB": 0, "highest_filled_orbital": {"eV": -0.02, "percent_on_the_guest": 0}, "lowest_empty_orbital": {"eV": 5.91, "percent_on_the_guest": 2}}}}, "DD-RSH-CAM": {"moments_and_shares": "Hirshfeld's and Voronoi's, in our DFT code", "nearest_atoms_of_the_replaced_atom_Å": {"O": [2.12, 2.12, 2.12, 2.12, 2.12, 2.12]}, "by_charge": {"+2": {"nearest_atoms_Å": {"O": [2.32, 2.33, 2.35, 2.35, 2.54]}, "guest_off_its_site_Å": 0.07, "largest_move_of_a_host_atom_Å": 0.83, "the_cell's_moment_μB": 0, "highest_filled_orbital": {"eV": -0.04, "percent_on_the_guest": 1}, "lowest_empty_orbital": {"eV": 6.66, "percent_on_the_guest": 7}}, "0": {"nearest_atoms_Å": {"O": [2.34, 2.34, 2.34, 2.34, 2.34, 2.35]}, "guest_off_its_site_Å": 0.01, "largest_move_of_a_host_atom_Å": 0.25, "the_cell's_moment_μB": 0, "highest_filled_orbital": {"eV": -0.01, "percent_on_the_guest": 1}, "lowest_empty_orbital": {"eV": 7.4, "percent_on_the_guest": 11}}}}}, "structure": {"host": {"relaxed_in": "r²SCAN", "relaxed_by": "our DFT code", "cell": {"a": 9.834}, "sites": [["Sc", "8a", 0, 0, 0], ["Sc", "24d", 0.2859, 0, 0.25], ["O", "48e", 0.0955, 0.1415, 0.6312]], "starting_structure": "a measured one from the Crystallography Open Database"}, "defect_in_r²SCAN": {"supercell_vectors_Å": [[0.0, 0.0, -9.834], [0.0, 9.834, 0.0], [9.834, 0.0, 0.0]], "the_16_nearest_atoms_from_the_guest_by_charge_Å": {"+2": [["O", 1.18, -1.47, -1.31], ["O", -1.49, -1.31, 1.19], ["O", -1.32, 1.21, -1.5], ["O", 1.4, -1.1, 1.54], ["O", 1.57, 1.37, -1.11], ["O", -0.63, 2.18, 1.14], ["Sc", 0.01, -2.5, 2.22], ["O", 0.55, 3.12, 1.09], ["Sc", 2.58, -2.14, 0.07], ["Sc", 2.25, 0.01, -2.49], ["Sc", 0.08, 2.59, -2.18], ["Sc", -2.19, -0.05, 2.63], ["Sc", -2.52, 2.34, -0.13], ["Sc", 0.09, -2.41, -2.8], ["Sc", -2.77, 0.09, -2.47], ["Sc", -2.46, -2.78, 0.07]], "+1": [["O", -1.53, -1.3, 1.18], ["O", -1.07, 1.55, 1.38], ["O", -1.35, 1.2, -1.49], ["O", 1.53, 1.42, -1.08], ["O", 1.37, -1.07, 1.58], ["O", 1.36, -1.52, -1.32], ["Sc", -0.02, -2.47, 2.25], ["Sc", -2.48, 2.25, 0.01], ["Sc", -2.15, 0.09, 2.57], ["Sc", 0.05, 2.61, -2.13], ["Sc", 2.19, 0.12, -2.55], ["Sc", 2.59, -2.19, 0.21], ["O", -0.87, -3.32, -1.2], ["Sc", -2.47, -2.76, 0.1], ["O", -1.23, -0.87, -3.39], ["Sc", -2.82, 0.1, -2.43]], "0": [["O", 1.35, -1.13, 1.52], ["O", 1.52, 1.36, -1.13], ["O", -1.14, 1.52, 1.36], ["O", 1.11, -1.53, -1.37], ["O", -1.37, 1.11, -1.53], ["O", -1.53, -1.37, 1.11], ["Sc", 2.52, -2.19, 0.02], ["Sc", 0.02, 2.52, -2.19], ["Sc", 2.17, -0.04, -2.53], ["Sc", -2.19, 0.02, 2.52], ["Sc", -0.04, -2.53, 2.17], ["Sc", -2.54, 2.17, -0.04], ["Sc", 2.82, -0.04, 2.47], ["Sc", 2.47, 2.82, -0.04], ["Sc", -0.04, 2.47, 2.82], ["Sc", -2.83, 0.03, -2.48]]}}}, "notes": {"on all the methods": ["Charges from +2 to −2 were calculated, in a supercell of 80 atoms whose images lie 9.8 Å apart. There, at one mean-value k-point, away from Γ, VASP relaxed 74 defect structures with PBEsol, and then, with r²SCAN, the best at each charge that the defect held. A relaxation stops, often at its first step in the second functional, once it is predicted to gain under 4 meV more in the first or 8 meV in the second (16 after its first step), and that gain is counted. One that runs out of steps may have up to 50 meV left. The size correction (after Kumagai and Oba) uses a static permittivity of 15.6. Of the structures in PBEsol, 4 began from random distortions on the reported site, at a charge of 0. Where PBEsol left other forms near the best there, the lowest few were relaxed in r²SCAN too. Next, one in PBEsol began from the best structure of a nearby charge. Last, at +2, ten in PBEsol began with two of the host's O atoms joined, which led to a lower state at a charge of +2. That stage, with its finds carried to nearby charges, lowered the first supercell's own state by 0.99 eV at +2. Each of two sites of Sc had its own search through the charges. The numbers here are for the site Sc1, on which the defect costs least in r²SCAN, to within 0.1 eV, in mid-gap.", "The levels on the other site are only for information, and are from r²SCAN's energies in the first supercell, counted from HSE06's valence-band top. On Sc2 it costs 0.12 eV more in mid-gap, and has (+1/0) at 0.67 eV.", "The search didn't go past a charge of +2, at which two O are bonded to each other. Such a state can often take a further hole, so a higher charge may be stable.", "An electron that might trap itself beside it wasn't sought.", "This La has no valence electron left to give once the defect's charge is 0, so at +2 the further holes are on the host's atoms.", "Only the nearest neighbours are listed, so longer bonds may be left out.", "An element's sites are numbered in the order in which the structure lists them.", "Every value leaves out spin–orbit coupling, which in r²SCAN hardly changes the host's gap.", "The host was relaxed with its symmetry kept. On a coarser k-mesh that both codes took, VASP's gap with the supercell's PAW files differs from our DFT code's in HSE06 by −0.010 eV (−0.2%), and in DD-RSH-CAM by +0.015 eV (+0.2%).", "DD-RSH-CAM's share of exact exchange comes from the electronic permittivity in r²SCAN, and wasn't made self-consistent. Fitted to the screening in the random-phase approximation on r²SCAN's bands, its inverse range is 1.45 Å⁻¹.", "The search can still miss a lower structure. In 91 settled defects of a random sample, twelve further random starting structures at each charge that they held lowered the least energy at some Fermi level by over 0.1 eV in 11, in r²SCAN's first supercell. The median of those falls was 0.4 eV (17% of the gap), and the largest 1.9 eV. Counting unstable charges too, 27 of 424 states fell by over 0.1 eV. This record's values include no such further random structures.", "To scale any error here, 0.1 eV is 1.8% of this crystal's gap in HSE06. The tests and other runs of ours that the methods' notes cite mostly used earlier builds of the programs."], "on r²SCAN": ["Aligned by the mean electrostatic potential, HSE06's valence-band top lies 0.68 eV below r²SCAN's, and its conduction-band bottom 0.57 eV above r²SCAN's, whose gap is 4.45 eV with the supercell's settings. Unless it is said below, a deep level stays put while those edges move, so its depth changes by that edge's shift.", "With r²SCAN, VASP also relaxed the states that are stable or nearly so in a larger supercell, of 160 atoms whose images lie 13.9 Å apart, and corrected them likewise. That changed their energies by +0.15 eV at +2, +0.05 eV at +1 with the hole trapped and +0.02 eV at 0. The results include those changes, while the structures and the relaxation that follows a capture are the first cell's. Any other charge takes the change of the nearest one that was repeated without a trapped carrier. Counting from the valence-band top, the first cell alone gave (+2/+1) unsettled at 0.38 eV; (+1/0) at 0.71 eV.", "The level (+2/+1) isn't settled, since if the localised hole comes out too deep, it comes out too near the valence band. The crossing (+2/0) doesn't depend on that, and lies 0.48 eV above the valence-band top. At the level (+1/0) the hole is localised on a pair of O that were 2.63 Å apart. Its energy is taken from the orbital that it empties, in the distorted cell with that orbital filled, since r²SCAN would spread it out, and moves with the valence-band top from r²SCAN to HSE06.", "At a charge of 0, it has 6 O at 2.33 Å, where Sc had 6 O at 2.12 Å. At a charge of +2, it has 6 O at 2.30 to 2.54 Å, where Sc had 6 O at 2.12 Å, and 2 O atoms have moved 0.7 to 0.8 Å off their sites, and two O have formed a bond of 1.51 Å. At a charge of +1 the defect has the localised hole. It is shared by two O, which close from 2.63 to 2.34 Å and hold 43% and 34% of its orbital.", "At a charge of +1 the defect can capture an electron from the conduction-band bottom, which frees 5.02 eV. The atoms then move, by 2.3 amu^½ Å in mass-weighted distance, and give 1.21 eV to phonons, so the emission peaks at 3.80 eV. Of that relaxation, 0.31 eV is the correction for the cell's size, mostly for the ions' polarisation beyond it. The motion and its forces are only those within the cell. By the forces that set off that motion, the phonons' mean energy is 62 meV, and so the Huang–Rhys factor is 20. That makes the band 0.65 eV wide at half its height in the cold, and 0.71 eV at 300 K. The two states' parabolas cross 3.0 eV up, which is the classical barrier to capture without light. Any error in HSE06's gap passes into these energies. Stiff modes rule the phonons' mean energy, so the Huang–Rhys factor is a lower bound. In our tests of an earlier version of this method in GaN, emission peaks were 0.15 to 0.9 eV too low, or 4 to 26% of its gap.", "Where La has a partly filled d or f shell, its levels are less sure, since r²SCAN misplaces such a shell.", "By this method a hole also traps itself in the perfect crystal, by 0.43 eV, so no more than the rest of its depth binds it to the defect.", "These numbers aren't settled, and are only for information. Counted from the valence-band top, the runs put the level (+2/+1) at 0.28 eV.", "O₂ is taken as no richer than at 1000 K and 1 bar, and all else is at 0 K.", "The charge +1 is stable by only 0.20 eV, which is within this method's error, so it may not be stable at all. HSE06 often makes so wide a gap too narrow, by a few tenths of an eV or, in the widest, by over 2 eV, so levels may lie further from one edge or both than is given, and one just inside the true gap may be missed. The edges' error also passes into the formation energies of charged states, and of those with a shallow or localised carrier.", "At a charge of +2, some of the holes are in a bond between the host's own O atoms. In r²SCAN the lowest such bond that we found in the perfect crystal, calculated likewise, has its own level (+2/0) 0.39 eV above the valence-band top.", "The chemical potentials rest on energies at 0 K in r²SCAN, by our DFT code, of the elements, the host and any competing phases, each relaxed within its symmetry and searched for lower magnetic states in small cells. Those phases were picked from lists of known and predicted crystals by earlier calculations and learned potentials' estimates, so one may have been missed. Unmeasured cells that seem to be only the host with a little of the guest weren't counted.", "The formation energy depends only on the difference between the two chemical potentials, and other pairs may give the same."], "on HSE06": ["Our DFT code then relaxed the perfect cell and five of the defect's structures in HSE06, on the same lattice. The perfect cell's atoms moved by up to 0.01 Å, which gained 0.01 eV, and the defect's structures were given the same moves beforehand. The valence-band top and the gap of 5.71 eV are HSE06's by our DFT code for the crystal's own cell, whose atoms were relaxed likewise, but on a k-mesh and with its symmetry kept. That widened the gap by 0.02 eV.", "At each structure's end our DFT code searched for a lower electronic state, with the net spin free. The atoms were held in that search, so it can miss a state that is lower only once they have moved. For the states that count it found none more than 0.03 eV lower.", "At a charge of +1 the defect was also relaxed from the structure and spin that it has in DD-RSH-CAM, which gave no clearly lower state that it holds tightly.", "With r²SCAN, VASP also relaxed the states that are stable or nearly so in a larger supercell, of 160 atoms whose images lie 13.9 Å apart, and corrected them likewise. That changed their energies by +0.15 eV at +2, +0.05 eV at +1 and +0.02 eV at 0. HSE06 wasn't run in that cell, and its energies at those charges are given the same changes. Any other charge takes the change of the nearest one that was repeated without a trapped carrier. Where its own hole is spread and not trapped, that state takes the change of the one without it.", "As the Fermi level rises through the gap, the defect's charge goes from +2 to 0. (+2/0) lies 0.68 eV above the valence-band top and 5.04 eV below the conduction-band bottom. It takes more than one electron at once (negative U), and there the charge +1 lies 0.23 eV higher. No negative state was found to be stable in the gap.", "Counting from the valence-band top, the study from r²SCAN's energies, in HSE06's gap of 5.69 eV on r²SCAN's structure, has (+2/+1) unsettled at 0.28 eV; (+1/0) at 0.68 eV. That study's energy at a charge of +1 isn't plain r²SCAN's, whose self-interaction tends to spread a carrier. The trapped hole's energy is taken from its orbital, as calculated in the same structure without that carrier.", "At a charge of 0, it has 6 O at 2.34 Å, where Sc had 6 O at 2.12 Å.", "The defect's own relaxation in HSE06 gained 0.05 eV at +2, 0.02 eV at +1 and 0.00 eV at 0. With self-interaction taken out, the study in r²SCAN traps a hole 0.68 eV from the valence-band top, at a charge of +1. Methods can differ by half an eV or more on such a carrier, even on one structure.", "The following capture's numbers are only for information, and aren't settled, since one of its two states isn't counted as stable. At a charge of +2 the defect can capture an electron from the conduction-band bottom, which frees 4.80 eV. The atoms then move, by 5.8 amu^½ Å in mass-weighted distance, and give 3.92 eV to phonons, so the emission peaks at 0.88 eV. Of that relaxation, 0.29 eV is the correction for the cell's size, mostly for the ions' polarisation beyond it. The motion and its forces are only those within the cell. By the forces that set off that motion, the phonons' mean energy is 60 meV, and so the Huang–Rhys factor is 65. That makes the band 1.15 eV wide at half its height in the cold, and 1.26 eV at 300 K. The two states' parabolas cross 0.05 eV up, which is the classical barrier to capture without light. Any error in HSE06's gap passes into these energies. This capture is at the level (+2/+1), 0.91 eV above the valence-band top and 4.80 eV below the conduction-band bottom. That isn't among the levels above, since the state at a charge of +1 misses being stable by 0.23 eV where it comes nearest. In that state, with one unpaired electron and 87% of the atoms' spin on two O, it has 6 O at 2.33 to 2.43 Å, where Sc had 6 O at 2.12 Å.", "Where La has a partly filled d or f shell, its levels are less sure, since its starting structures and spins come from semilocal functionals, and a hybrid too can misplace such a shell.", "In the study in r²SCAN, the last hole at a charge of +2 is bound hardly more deeply, if at all, than one that traps itself in the perfect crystal, which gains 0.43 eV with its self-interaction avoided. So it may belong or pass to the host, and that charge may not be stable. HSE06 often makes so wide a gap too narrow, by a few tenths of an eV or, in the widest, by over 2 eV, so levels may lie further from one edge or both than is given, and one just inside the true gap may be missed.", "At a charge of +2, some of the holes are in a bond between the host's own O atoms. In HSE06 the lowest such bond that we found in the perfect crystal, calculated likewise, has its own level (+2/0) 0.59 eV above the valence-band top. To move two of the defect's holes into one far away would cost 0.18 eV at +2."], "on DD-RSH-CAM": ["Our DFT code then relaxed the perfect cell and five of the defect's structures in DD-RSH-CAM, on the same lattice. The perfect cell's atoms moved by up to 0.01 Å, which gained 0.05 eV, and the defect's structures were given the same moves beforehand. The valence-band top and the gap of 7.28 eV are DD-RSH-CAM's by our DFT code for the crystal's own cell, whose atoms were relaxed likewise, but on a k-mesh and with its symmetry kept. That widened the gap by 0.05 eV. DD-RSH-CAM's share of exact exchange falls from 100% at short range to 24% at long range, which is the inverse of the crystal's electronic permittivity, and is half way between at 0.3 Å.", "At each structure's end our DFT code searched for a lower electronic state, with the net spin free. The atoms were held in that search, so it can miss a state that is lower only once they have moved. For the states that count it found none more than 0.03 eV lower.", "At a charge of +1 the defect was also relaxed from the structure and spin that it has in HSE06, which gave no clearly lower state that it holds tightly.", "With r²SCAN, VASP also relaxed the states that are stable or nearly so in a larger supercell, of 160 atoms whose images lie 13.9 Å apart, and corrected them likewise. That changed their energies by +0.15 eV at +2, +0.05 eV at +1 and +0.02 eV at 0. DD-RSH-CAM wasn't run in that cell, and its energies at those charges are given the same changes. Any other charge takes the change of the nearest one that was repeated without a trapped carrier. Where its own hole is spread and not trapped, that state takes the change of the one without it.", "As the Fermi level rises through the gap, the defect's charge goes from +2 to 0. (+2/0) lies 1.54 eV above the valence-band top and 5.74 eV below the conduction-band bottom. It takes more than one electron at once (negative U), and there the charge +1 lies 0.13 eV higher. No negative state was found to be stable in the gap.", "Counting from the valence-band top, the study from r²SCAN's energies, in HSE06's gap of 5.7 eV, has (+2/+1) unsettled at 0.28 eV; (+1/0) at 0.68 eV. That puts (+1/0) 5.02 eV below HSE06's conduction-band bottom. That study's energy at a charge of +1 isn't plain r²SCAN's, whose self-interaction tends to spread a carrier. The trapped hole's energy is taken from its orbital, as calculated in the same structure without that carrier.", "At a charge of 0, it has 6 O at 2.34 Å, where Sc had 6 O at 2.12 Å.", "The defect's own relaxation in DD-RSH-CAM gained 0.10 eV at +2, 0.11 eV at +1 and 0.00 eV at 0. With self-interaction taken out, the study in r²SCAN traps a hole 0.68 eV from the valence-band top, at a charge of +1. Methods can differ by half an eV or more on such a carrier, even on one structure.", "The following capture's numbers are only for information, and aren't settled, since one of its two states isn't counted as stable. At a charge of +2 the defect can capture an electron from the conduction-band bottom, which frees 5.61 eV. The atoms then move, by 6.1 amu^½ Å in mass-weighted distance, and give 4.39 eV to phonons, so the emission peaks at 1.22 eV. Of that relaxation, 0.30 eV is the correction for the cell's size, mostly for the ions' polarisation beyond it. The motion and its forces are only those within the cell. By the forces that set off that motion, the phonons' mean energy is 53 meV, and so the Huang–Rhys factor is 83. That makes the band 1.14 eV wide at half its height in the cold, and 1.29 eV at 300 K. The two states' parabolas cross 0.08 eV up, which is the classical barrier to capture without light. Any error in DD-RSH-CAM's gap passes into these energies. This capture is at the level (+2/+1), 1.67 eV above the valence-band top and 5.61 eV below the conduction-band bottom. That isn't among the levels above, since the state at a charge of +1 misses being stable by 0.13 eV where it comes nearest. In that state, with one unpaired electron and 78% of the atoms' spin on one O, it has 6 O at 2.33 to 2.40 Å, where Sc had 6 O at 2.12 Å.", "Where La has a partly filled d or f shell, its levels are less sure, since its starting structures and spins come from semilocal functionals, and a hybrid too can misplace such a shell.", "In the study in r²SCAN, the last hole at a charge of +2 is bound hardly more deeply, if at all, than one that traps itself in the perfect crystal, which gains 0.43 eV with its self-interaction avoided. So it may belong or pass to the host, and that charge may not be stable. In our tests on oxides of Zn, Cd or main-group metals, DD-RSH-CAM's gap was usually wider than the measured one, in nine of them by 0.7 eV on average. So this gap may be too wide, and levels may lie nearer one edge or both than is given.", "At a charge of +2, some of the holes are in a bond between the host's own O atoms. In DD-RSH-CAM the lowest such bond that we found in the perfect crystal, calculated likewise, has its own level (+2/0) 1.42 eV above the valence-band top. To move two of the defect's holes into one far away would cost 0.24 eV at +2."]}, "run_times": ["HSE06 single point, with a search for lower states, in our DFT code (80 atoms): 18 s on one H200.", "HSE06 relaxation, with a search for lower states, in our DFT code (80 atoms): 15 s on one H200.", "HSE06 band edges of the host in our DFT code (40 atoms): 44 s on 16 vCPUs (AMD EPYC).", "HSE06 relaxation of the host's own cell in our DFT code (40 atoms): 368 s on 8 vCPUs (Intel Xeon).", "HSE06 band edges of the host in our DFT code (40 atoms): 79 s on 8 vCPUs (AMD EPYC).", "HSE06 relaxation, with a search for lower states, in our DFT code, 6 runs (80 atoms): 651 to 3,845 s each on 8 vCPUs (AMD EPYC, Intel Xeon).", "DD-RSH-CAM single point, with a search for lower states, in our DFT code, 2 runs (80 atoms): 509 to 1,064 s each on 8 vCPUs (AMD EPYC, Intel Xeon).", "DD-RSH-CAM relaxation, with a search for lower states, in our DFT code, 7 runs (80 atoms): 453 to 8,634 s each on 8 vCPUs (AMD EPYC, Intel Xeon).", "DD-RSH-CAM band edges of the host in our DFT code, 2 runs (40 atoms): 67 to 193 s each on 16 vCPUs (AMD EPYC, Intel Xeon).", "DD-RSH-CAM relaxation of the host's own cell in our DFT code (40 atoms): 847 s on 8 vCPUs (Intel Xeon).", "HSE06 single point, with a search for lower states, in our DFT code (80 atoms): 377 s on 8 vCPUs (AMD EPYC).", "HSE06 single point of a reference in our DFT code, 2 runs (2 to 4 atoms): 34 to 67 s each on 8 vCPUs (AMD EPYC).", "r²SCAN single point, with a search for lower states, in our DFT code, 4 runs (80 atoms): 55 to 151 s each on 8 vCPUs (AMD EPYC, Intel Xeon).", "r²SCAN single point of a reference in our DFT code, 2 runs (2 to 4 atoms): 5 to 11 s each on 8 vCPUs (AMD EPYC)."]}